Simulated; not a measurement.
{"formula": "CaPmCuSe3", "space_group": "P2_1/m", "property": "relaxed structure and formation energy", "method": {"name": "r²SCAN+rVV10", "program": "our DFT code"}, "notes": ["A learned potential took the relaxation's first steps, and DFT finished it. No distortion of lower symmetry was looked for, except any that an order of spins or orbitals brings, so the crystal may be unstable against one.", "The hull is built from a list of measured and predicted phases of these elements, in the same method. Most of those were relaxed by a learned potential and then loosely by DFT, which in a few left the potential's cell as it was.", "The density takes Pm's mass number as 145.", "A label such as Se1 counts that element's sites, in the structure's order.", "Our list of phases has no other structure of this formula, so none was compared.", "Pm is calculated as trivalent, with its 4f electrons held in the core, so their moment and levels are left out. Its PAW file is pslibrary's, regenerated with an added f projector that was set by agreement with VASP.", "Holding 4f in the core leaves false steps in formation energy from one lanthanide to the next. The energy above the hull mostly cancels these steps. A frozen 4f shell overstates the lanthanides' contraction. In our r²SCAN tests against measured cells, insulators' volumes were typically 2% too large with Pr or Nd and 1 to 2% too small with Dy to Tm, against 0.5% too large with Y, La or Lu.", "Promethium has no stable isotope, so this crystal is radioactive.", "r²SCAN+rVV10 puts Cu's and Ag's filled d levels too high, so such a compound's gap is typically 0.6 to 1.1 eV too narrow, and can close."], "caution": "Some of these results are doubtful; see the notes after them.", "structure": {"cell": {"a": 8.371, "b": 4.017, "c": 8.947, "beta": 101.6}, "sites": [["Ca", "2e", 0.181, 0.25, 0.2382], ["Pm", "2e", 0.6729, 0.25, 0.1752], ["Cu", "2e", 0.0799, 0.25, 0.5799], ["Se", "2e", 0.0873, 0.25, 0.8588], ["Se", "2e", 0.5811, 0.25, 0.8345], ["Se", "2e", 0.7766, 0.25, 0.5002]], "relaxed_in": "r²SCAN+rVV10", "before_relaxation": {"source": "a calculated one from the Alexandria database", "space_group": "P2_1/m", "cell": {"a": 8.412, "b": 4.051, "c": 9.09, "beta": 101.57}, "sites": [["Ca", "2e", 0.1817, 0.25, 0.2423], ["Pm", "2e", 0.6736, 0.25, 0.175], ["Cu", "2e", 0.0809, 0.25, 0.5815], ["Se", "2e", 0.0862, 0.25, 0.8576], ["Se", "2e", 0.5818, 0.25, 0.8367], ["Se", "2e", 0.7747, 0.25, 0.4983]]}}, "values": {"formation_energy_eV_per_atom": -1.714, "energy_above_hull_meV_per_atom": 41, "band_gap_eV": 0.66, "gap_is_direct": true, "least_direct_gap_eV": 0.66, "density_g_per_cm3": 5.47, "volume_Å3_per_atom": 24.56, "magnetic_order_without_4f_moments": "none", "dimensions_of_bonding": 3, "is_polar": false, "nearest_neighbours_Å": {"Cu–Se": 2.48, "Pm–Se": 2.86, "Ca–Se": 2.99}, "neighbours": {"Ca": "7 Se at 2.99 to 3.33 Å and 1 Cu at 3.33 Å", "Pm": "6 Se at 2.86 to 2.99 Å and 2 Cu at 3.36 Å [PmSe₆ octahedron, angles 86 to 96°]", "Cu": "4 Se (1 at 2.48, 1 at 2.50 and 2 at 2.52 Å), 2 Cu at 2.66 Å, 1 Ca at 3.33 Å and 2 Pm at 3.36 Å [CuSe₄ tetrahedron, angles 96 to 116°]", "Se1": "1 Cu at 2.48 Å, 2 Pm at 2.90 Å and 3 Ca (2 at 3.01 and 1 at 3.33 Å)", "Se2": "3 Pm (2 at 2.91 and 1 at 2.99 Å) and 2 Ca at 2.99 Å", "Se3": "3 Cu (1 at 2.50 and 2 at 2.52 Å), 1 Pm at 2.86 Å and 2 Ca at 3.05 Å"}, "lowest_mixture_of_other_formulas": [{"formula": "PmCuSe2", "space_group": "P2_1/c", "share_of_atoms": 0.667, "formation_energy_eV_per_atom": -1.464, "structure_is_by_analogy": true}, {"formula": "CaSe", "space_group": "Fm-3m", "share_of_atoms": 0.333, "formation_energy_eV_per_atom": -2.337, "structure_is_from": "the Materials Project"}], "energy_above_that_mixture_meV_per_atom": 41}, "notes_on_the_results": {"notes": ["With a gap as narrow as this crystal's, r²SCAN+rVV10 can put the wrong valley lowest, as it does in Ge.", "Through its 7 Se, Ca shares faces with 2 Ca, edges with 2 Ca, 4 Pm and 3 Cu, and corners with 6 Pm and 3 Cu. Through its 6 Se, Pm shares edges with 4 Ca, 4 Pm and 2 Cu, and corners with 6 Ca and 1 Cu. Through its 4 Se, Cu shares edges with 3 Ca, 2 Pm and 2 Cu, and corners with 3 Ca, 1 Pm and 2 Cu (Cu–Se–Cu 106°).", "The formation energy is relative to fcc Ca, double hcp Pm, fcc Cu and trigonal Se.", "No moments survive from a start with parallel spins.", "The band gap is direct, at a point near k = (0, 0, 0.09). The valence bands are as high at a point near k = (0.1, 0, −0.24), to within 0.01 eV. The conduction bands are as low at the zone-boundary point k = (0, 0, 0.5), to within 0.01 eV. Here k is in the reciprocal axes of the conventional cell."], "on_the_method": {"known_error": "On compounds with a large volume per atom in our tests, it missed measured formation enthalpies by 0.06 eV per atom and volumes by 1.7% on average. Its competing phases and elements may have used any of our builds. Put on one zero, their energies agreed within 0.13 meV per atom in nine of ten, but about one magnetic run in fifty ended in another state."}}, "run_times": {"relaxation_and_ground_state": ["The learned potential PET-OMat, first guess at the structure, which DFT may not use (12 atoms): 8 s on 4 vCPUs (Intel Xeon).", "Our DFT code, r²SCAN+rVV10 single point (12 atoms, 36 k-points, spin-polarised): 16 s on 4 vCPUs (AMD EPYC).", "Our DFT code, r²SCAN+rVV10 single point, 2 runs (12 atoms, 144 k-points): 6 to 7 s each on 16 vCPUs (AMD EPYC).", "Our DFT code, r²SCAN+rVV10 relaxation (12 atoms, 72 k-points, 5 steps): 14 s on 16 vCPUs (AMD EPYC).", "Our DFT code, r²SCAN+rVV10 single point with band energies, 2 runs (12 atoms, 80 k-points): 8 s (bands at 39 k-points) and 19 s (bands at 147 k-points) on 16 vCPUs (AMD EPYC).", "Together these used 16 vCPU-minutes."]}}